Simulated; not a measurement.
{"formula": "Bi2S6O21", "space_group": "P-1", "property": "point defect", "of": {"defect": "interstitial H"}, "method": {"name": "HSE06 supercell at one k-point, with the atoms held where r²SCAN+rVV10 left them after a search in PBEsol, and corrected for its size", "program": "VASP 6.6.1, with our DFT code for the band gap and the permittivities, and pydefect 0.10.1 for the correction", "known_error": "Hydrogen's levels were 0.09 eV from measured ones on average in eight semiconductors, though in wide gaps it came out deep where a shallow state is also seen."}, "notes": ["Charges from +1 to −1 were calculated, in a supercell of 116 atoms whose images lie 11.7 Å apart. There, at one mean-value k-point, away from Γ, VASP relaxed eleven defect structures with PBEsol, and then, with r²SCAN+rVV10, the best at each charge that the defect held. A relaxation stops, often at its first step in the second functional, once it is predicted to gain under 4 meV more in the first or 8 meV in the second, and that gain is counted. One that runs out of steps may have up to 50 meV left. The size correction (after Kumagai and Oba) uses a static permittivity of 10.0 to 16.1 by axis.", "Only its likeliest places were calculated, so a lower one may have been missed. Only the nearest neighbours are listed, so longer bonds may be left out.", "In such a compound of Bi, HSE06's gap may be too wide as well as too narrow, and the levels' depths err with it.", "The remaining notes are on the crystal's structure and ground state.", "A crystal with this formula and space group has been made, but this one began from another, predicted structure, and needn't have the same arrangement of atoms.", "Without spin–orbit coupling, a wide gap in r²SCAN+rVV10 of an oxide of Bi is typically within about 10% of the measured edge of absorption.", "With spin–orbit coupling a gap in r²SCAN+rVV10 is usually too narrow, so it needn't be nearer the real one than the gap without."], "caution": "The crystal's structure or ground state is in some doubt; see the notes after the results.", "structure": {"cell": {"a": 6.54, "b": 10.185, "c": 11.474, "alpha": 91.13, "beta": 97.35, "gamma": 94.39}, "sites": [["Bi", "2i", 0.0906, 0.0944, 0.2668], ["Bi", "2i", 0.3416, 0.4136, 0.7239], ["S", "2i", 0.0838, 0.8098, 0.4493], ["S", "2i", 0.1296, 0.446, 0.2349], ["S", "2i", 0.1658, 0.1698, 0.9296], ["S", "2i", 0.2218, 0.6736, 0.9089], ["S", "2i", 0.4247, 0.0672, 0.7746], ["S", "2i", 0.4673, 0.702, 0.5419], ["O", "2i", 0.0169, 0.5118, 0.6894], ["O", "2i", -0.0118, 0.0975, 0.8615], ["O", "2i", 0.0052, 0.4216, 0.1068], ["O", "2i", 0.029, 0.7978, 0.5672], ["O", "2i", 0.0706, 0.2474, 0.6423], ["O", "2i", 0.166, 0.9414, 0.4234], ["O", "2i", 0.1878, 0.7776, 0.8245], ["O", "2i", 0.1698, 0.165, 0.0545], ["O", "2i", 0.2127, 0.3225, 0.2698], ["O", "2i", 0.2107, 0.302, 0.8885], ["O", "2i", 0.2477, 0.7121, 0.0296], ["O", "2i", 0.2681, 0.7153, 0.4406], ["O", "2i", 0.2396, 0.0076, 0.7032], ["O", "2i", 0.2905, 0.5474, 0.2191], ["O", "2i", 0.3686, 0.5831, 0.8756], ["O", "2i", 0.381, 0.6272, 0.6325], ["O", "2i", 0.4115, 0.0191, 0.2044], ["O", "2i", 0.364, 0.0869, 0.9072], ["O", "2i", 0.4058, 0.3741, 0.5253], ["O", "2i", 0.4472, 0.1668, 0.4233], ["O", "2i", 0.5107, 0.803, 0.2637]], "relaxed_in": "r²SCAN+rVV10", "starting_structure": "a calculated one from the Alexandria database"}, "values": {"host_band_gap_eV": 6.02, "stable_charges": [1, -1], "transition_levels": [{"charges": "+1/-1", "above_valence_band_eV": 3.37, "below_conduction_band_eV": 2.65}]}, "ground_state": {"method": "r²SCAN+rVV10", "program": "our DFT code", "energy_above_hull_meV_per_atom": 0, "magnetic_order": "none"}, "notes_on_the_results": {"notes": ["VASP then ran HSE06 on three of the defect's structures and on the perfect cell, with the atoms held. Those are the states that were stable in r²SCAN or might become so, and the hybrid hasn't tested any other charge. The valence-band top is the perfect cell's highest level, moved by r²SCAN's step from its k-point to the true top, and the gap of 6.0 eV is HSE06's by our DFT code. These values leave out spin–orbit coupling, which narrows the ground state's gap by 1.12 eV.", "As the Fermi level rises through the gap, the defect's charge goes from +1 to −1. (+1/−1) lies 3.37 eV above the valence-band top and 2.65 eV below the conduction-band bottom. It takes more than one electron at once (negative U), and there the charge 0 lies 2.18 eV higher.", "Counting from the valence-band top, the study from r²SCAN+rVV10's energies, in the same gap, has (+1/−1) at 3.22 eV.", "At a charge of +1, it has 1 O at 1.08 Å. At a charge of −1, it has 1 S at 1.35 Å, and one S atom has moved 0.8 Å towards it.", "The remaining notes are on the crystal's structure and ground state.", "The crystal's relaxation moved far from the starting structure.", "The crystal's strongest bonds, judged by their lengths, formed layers before its relaxation, and now form a three-dimensional network.", "The ground state's band edges weren't searched for again with spin–orbit coupling, so its gap with that may be too wide."]}, "run_times": {"this_property": ["Our DFT code, r²SCAN single point, 2 runs (58 atoms): 14 s (16 k-points) and 39 s (60 k-points) on 16 vCPUs (AMD EPYC).", "Our DFT code, r²SCAN single point with band energies, 2 runs (58 atoms, 16 k-points): 20 s (bands at 14 k-points) and 51 s (bands at 63 k-points) on 16 vCPUs (AMD EPYC).", "Our DFT code, HSE06 single point with band energies (58 atoms, 8 k-points, bands at 1 k-point): 5.6 min on 32 vCPUs (AMD EPYC).", "Our DFT code, r²SCAN single point with band energies (58 atoms, 32 k-points, bands at 4 k-points): 27 s on 16 vCPUs (AMD EPYC).", "Our DFT code, r²SCAN DFPT Γ-point phonons, permittivity and Born charges with their ground state (58 atoms, 16 k-points, further k-points of its own for the field's response): 5.2 min on 16 vCPUs (AMD EPYC).", "pydefect, finite-size charge corrections, 13 runs: 3 to 6 s each on 4 vCPUs (AMD EPYC), summing to 55 s.", "Its runs, timed or not, include those on the perfect crystal, and the semilocal search for the defect's structures."]}}